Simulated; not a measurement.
{"formula": "BiScTe3", "space_group": "R3m", "property": "refractive index and optical absorption", "method": {"name": "r²SCAN+rVV10 by independent particles, moved to HSE06's gap, without excitons, local fields, phonons or spin–orbit coupling", "program": "dft", "known_error": "In our test on PbTe, whose gap spin–orbit coupling nearly closes, this method falsely made it a solar cell of 28% efficiency."}, "notes": ["Local fields would lower the index and the absorption most for light polarised perpendicular to its layers. In our tests on four layered semiconductors, that index less the one within the layers was 0.2 to 0.6 too high, so a large birefringence may be half the real one, and a small one many times too small or of the wrong sign.", "The onsets share the error of HSE06's gap. In our tests on 56 compounds of Tl, Pb or Bi, HSE06 without spin–orbit coupling missed the measured gap by 0.5 eV on average, and was usually too wide.", "Coordinates of k are in the reciprocal axes of the conventional cell.", "The remaining notes are on the crystal's structure and ground state.", "Without spin–orbit coupling, the gap in r²SCAN+rVV10 of a compound of Pb, Bi or Po can be far wider than the real one, as it is in PbTe and Bi₂Te₃.", "With spin–orbit coupling a gap in r²SCAN+rVV10 is usually too narrow, so it needn't be nearer the real one than the gap without."], "caution": "Some of these results are doubtful; see the notes after them.", "values": {"refractive_index_at_long_wavelengths": 3.9, "electronic_permittivity": 15.2, "refractive_index_at_589_nm": 5.12, "refractive_index_at_589_nm_by_polarisation": {"across c": 5.03, "along c": 5.33}, "birefringence_at_long_wavelengths": 0.127, "birefringence_at_589_nm": 0.303, "abbe_number": null, "onset_of_direct_absorption_at_1_per_μm_eV": 1.44, "onset_above_band_gap_eV": 0.15, "onset_of_direct_absorption_at_10_per_μm_eV": 1.7, "direct_absorption_at_589_nm_per_μm": 35, "efficiency_of_an_ideal_solar_cell_0.5_μm_thick_by_direct_absorption_percent": 28.2}, "structure": {"cell": {"a": 4.248, "c": 30.96}, "sites": [["Bi", "3a", 0, 0, 0], ["Sc", "3a", 0, 0, 0.2038], ["Te", "3a", 0, 0, 0.3895], ["Te", "3a", 0, 0, 0.5946], ["Te", "3a", 0, 0, 0.8221]], "relaxed_in": "r²SCAN+rVV10", "starting_structure": "a calculated one, made by putting other elements into a structure from the Materials Project or the Crystallography Open Database and relaxing it with the learned potential PET-OMat"}, "ground_state": {"method": "r²SCAN+rVV10", "program": "dft", "energy_above_hull_meV_per_atom": 23, "magnetic_order": "none"}, "notes_on_the_results": {"notes": ["Spin–orbit coupling takes much of HSE06's gap, so this spectrum, which lacks it, may be far from the real one.", "Every transition is moved up by 0.21 eV, which makes the least direct gap 1.44 eV, as in HSE06. The band gap in HSE06 is 1.29 eV, and without phonons nothing is absorbed between the two.", "The transition across r²SCAN+rVV10's least direct gap, at a point near k = (0.03, 0.01, 1.5), is allowed: its Kane energy 2|p|²/m is 1.9 eV, as a mean over polarisations (2.3 across c and 1.2 along c). Another strong transition lies only 0.10 eV higher, and isn't counted.", "Up to 8 eV, the mean ε₂, smoothed, has a peak of 25 at 2.9 eV.", "Light of 589 nm lies above the direct gap, so the index there is the real part of a complex one, which we haven't tested and which can change fast with the wavelength. The mean index doesn't rise from 656 nm to 486, where it is 5.30 and 4.49, so it has no Abbe number.", "Sunlight (AM1.5G) offers 36.2 mA/cm² above the band gap of 1.29 eV, of which a film 500 nm thick on a mirror, with no reflection at its front, absorbs 31.1. With only the radiative loss of a perfect absorber with that gap, a film's efficiency would be 28.2%.", "Spin–orbit coupling, which is left out, leaves little or no band gap, and may move the onsets too. A solar cell's efficiency could be far from this one."]}, "run_times": {"this_property": ["HSE06 single point with band energies (5 atoms, 100 k-points, bands at 3 k-points): 34 s on 16 vCPUs (AMD EPYC).", "r²SCAN+rVV10 single point with independent-particle optics, 2 runs (5 atoms, 121 k-points): 23 s (1 k-point for the optics, 14 empty bands) and 2.6 min (34 empty bands) on 4 vCPUs (Intel Xeon).", "Together these used 21 vCPU-minutes."]}}